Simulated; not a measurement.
{"formula": "La2MnCuAs2O2", "space_group": "P-4m2", "property": "magnetic ground state among collinear orders", "method": {"name": "r²SCAN", "program": "dft", "known_error": "On metals of V to Ni other than oxides and halides in our tests, it told rightly whether a magnet has a net moment or is an antiferromagnet in 82 of 96, made strong magnets' net moments 14% too large on average, and gave moments to 13 of 22 that have no magnetic order. Its competing phases and elements may have used one too. Put on one zero, their energies agreed within 0.13 meV per atom in nine of ten, but about one magnetic run in fifty ended in another state."}, "notes": ["The moments are spins alone, and a site's is that within a sphere whose radius is about 0.4 of its atom's shortest bond.", "The polarisation is averaged over about 0.1 eV.", "r²SCAN can give a metal moments that are too large, or that the real one lacks, and can choose the wrong order."], "caution": "Some of these results are doubtful; see the notes after them.", "values": {"magnetic_order": "ferromagnetic", "kind_of_order_is_decided_in_this_method": false, "net_moment_μB_per_formula_unit": 4.0, "magnetisation_T": 0.31, "site_moments_μB": {"Mn": 3.81, "As": -0.08}, "spin_polarisation_at_fermi_level_percent": 100, "whole_band_gap_of_the_insulating_spin_eV": 1.21, "list_of_orders": [{"order": "parallel spins", "energy_meV_per_magnetic_atom": 0}, {"order": "spins opposed in none of the Mn–Mn pairs at 4.10 Å and all at 8.88 Å", "energy_meV_per_magnetic_atom": 3.2}, {"order": "spins opposed in 1/4 of the Mn–Mn pairs at 4.10 Å and all at 8.88 Å", "energy_meV_per_magnetic_atom": 28}, {"order": "spins opposed in half of the Mn–Mn pairs at 4.10 Å and all at 8.88 Å", "energy_meV_per_magnetic_atom": 35}, {"order": "spins opposed in all of the Mn–Mn pairs at 4.10 Å and none at 8.88 Å", "energy_meV_per_magnetic_atom": 197}]}, "structure": {"cell": {"a": 4.099, "c": 8.883}, "sites": [["La", "2g", 0, 0.5, 0.3636], ["Mn", "1a", 0, 0, 0], ["Cu", "1b", 0.5, 0.5, 0], ["As", "2g", 0, 0.5, 0.8411], ["O", "1c", 0.5, 0.5, 0.5], ["O", "1d", 0, 0, 0.5]], "relaxed_in": "r²SCAN", "starting_structure": "a calculated one from the Open Quantum Materials Database"}, "ground_state": {"method": "r²SCAN", "program": "dft", "energy_above_hull_meV_per_atom": 0}, "notes_on_the_results": {"notes": ["By their coarse meshes of k-points, the list's energies can be several meV off.", "The magnetic order is undecided, since the lowest states are too close to rank with confidence. One of them has opposed spins and no net moment, and the values are for another.", "This is the lowest state found from seven collinear starts. The list's distances and energies, per Mn, are from rougher runs with fewer k-points, on the structure relaxed from parallel spins. With the full k-points, and relaxed only where that promised a gain, the best other state lies 1.1 meV per Mn higher. The list leaves out further states, from +42 up.", "It is a half-metal, with its gap in the minority spin."]}}